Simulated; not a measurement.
{"formula": "SrZnPF", "space_group": "P4/nmm", "property": "refractive index and optical absorption", "method": {"name": "r²SCAN by independent particles, moved to HSE06's gap, without excitons, local fields, phonons or spin–orbit coupling", "program": "dft", "known_error": "In our tests on 54 crystals with direct gaps over 1.2 eV, it missed the refractive index measured below the gap by 3% on average, while Abbe numbers were about a quarter too high, and absorption near the edge was often only half the measured."}, "notes": ["The onsets share the error of HSE06's gap. In our tests on 150 semiconductors to which it gave 1 to 4 eV, HSE06 missed the measured gap by 0.3 eV on average, and was up to about 1 eV too narrow in ionic ones.", "The remaining notes are on the crystal's structure and ground state.", "The gap in r²SCAN is typically 20 to 30% too narrow, by our tests."], "caution": "Some of these results are doubtful; see the notes after them.", "structure": {"origin_choice": 2, "cell": {"a": 4.014, "c": 9.014}, "sites": [["Sr", "2c", 0.25, 0.25, 0.3411], ["Zn", "2a", 0.75, 0.25, 0], ["P", "2c", 0.25, 0.25, 0.8394], ["F", "2b", 0.75, 0.25, 0.5]], "relaxed_in": "r²SCAN", "starting_structure": "a measured one from the Crystallography Open Database"}, "values": {"refractive_index_at_long_wavelengths": 2.54, "electronic_permittivity": 6.44, "refractive_index_at_589_nm": 2.73, "refractive_index_at_589_nm_by_polarisation": {"across c": 2.83, "along c": 2.52}, "birefringence_at_long_wavelengths": 0.226, "birefringence_at_589_nm": 0.317, "abbe_number": null, "onset_of_direct_absorption_at_1_per_μm_eV": 3.25, "onset_above_band_gap_eV": 1.55, "onset_of_direct_absorption_at_10_per_μm_eV": 3.56, "direct_absorption_at_589_nm_per_μm": 0.017, "efficiency_of_an_ideal_solar_cell_0.5_μm_thick_by_direct_absorption_percent": 2.5}, "ground_state": {"method": "r²SCAN", "program": "dft", "energy_above_hull_meV_per_atom": 0, "magnetic_order": "none"}, "notes_on_the_results": {"notes": ["Every transition is moved up by 0.52 eV, which makes the least direct gap 1.71 eV, as in HSE06. That is also its band gap.", "The transition across r²SCAN's least direct gap, at Γ, is forbidden or nearly so: its Kane energy 2|p|²/m is under 0.01 eV. The first transition at that point whose mean Kane energy is 1 eV or more lies 1.68 eV higher.", "Direct absorption that is under 1 per μm, but can still matter in a thick piece, begins at the least direct gap of 1.71 eV.", "Some polarisation reaches 1 per μm at 3.24 eV, and at 3.84 eV all of them do, a spread of 0.60 eV. By axis, it is first reached at 3.24 eV across c and 3.84 eV along c.", "Up to 9 eV, the mean ε₂, smoothed, has peaks of 13 at 4.5 eV and 17 at 5.6 eV.", "Light of 589 nm lies above the direct gap, so the index there is the real part of a complex one, which we haven't tested and which can change fast with the wavelength. The mean index rises by 0.1711 from 656 to 486 nm, for an Abbe number of 10.1, which doesn't count, since the crystal absorbs at or near those wavelengths.", "Sunlight (AM1.5G) offers 22.3 mA/cm² above the band gap of 1.71 eV, of which a film 500 nm thick on a mirror, with no reflection at its front, absorbs 2.0. With only the radiative loss of a perfect absorber with that gap, a film's efficiency would be 2.5%."]}, "run_times": {"this_property": ["HSE06 single point (8 atoms, 147 k-points): 14 s on 16 vCPUs (AMD EPYC).", "r²SCAN single point with independent-particle optics, 2 runs (8 atoms, 147 k-points): 8 s (1 k-point for the optics, 22 empty bands) and 2.8 min (40 empty bands) on 4 vCPUs.", "Together these used 15 vCPU-minutes."]}}